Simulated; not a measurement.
{"formula": "AgCuRhO4", "space_group": "Imma", "property": "relaxed structure and formation energy", "method": {"name": "r²SCAN", "program": "dft", "known_error": "On oxides and halides in our tests, it missed measured formation enthalpies by 0.07 eV per atom and volumes by 1% on average. Its competing phases and elements may have used any of our builds. Put on one zero, their energies agreed within 0.13 meV per atom in nine of ten, but about one magnetic run in fifty ended in another state."}, "notes": ["A learned potential took the relaxation's first steps, and DFT finished it. No distortion of lower symmetry was looked for, except any that an order of spins or orbitals brings, so the crystal may be unstable against one.", "The hull is built from a list of measured and predicted phases of these elements, in the same method. Most of those were relaxed by a learned potential and then loosely by DFT, which in a few left the potential's cell as it was.", "In our tests the cohesive energies of 22 transition metals missed by 0.4 eV per atom on average, and a compound carries its elements' errors in proportion.", "The states at the Fermi level are averaged over about 0.1 eV.", "A label such as O1 counts that element's sites, in the structure's order.", "The formation energy is relative to fcc Ag, fcc Cu, fcc Rh and O₂ molecules.", "Our list of phases has no other structure of this formula, so none was compared.", "r²SCAN binds monovalent Cu in oxides too weakly against divalent Cu and the metal, by about 0.1 eV for each Cu atom in our test against measurement. So it makes Cu₂O unstable against CuO and Cu, though the real one is stable.", "Without a U, r²SCAN can turn an insulating oxide or halide with moments into a metal.", "The calculation leaves out spin–orbit coupling, which is strong on Rh, and can change or remove the moments, and with them the order and any gap.", "r²SCAN can give a metal moments that are too large, or that the real one lacks, and can choose the wrong order."], "structure": {"cell": {"a": 5.61, "b": 6.13, "c": 9.664}, "sites": [["Ag", "4e", 0, 0.25, 0.6668], ["Cu", "4c", 0.25, 0.25, 0.25], ["Rh", "4a", 0, 0, 0], ["O", "8h", 0, 0.0498, 0.2063], ["O", "8i", 0.2219, 0.25, 0.9905]], "relaxed_in": "r²SCAN", "before_relaxation": {"source": "a calculated one from the Alexandria database", "space_group": "Imma", "cell": {"a": 5.723, "b": 6.224, "c": 9.753}, "sites": [["Ag", "4e", 0, 0.25, 0.6657], ["Cu", "4c", 0.25, 0.25, 0.25], ["Rh", "4a", 0, 0, 0], ["O", "8h", 0, 0.0503, 0.2074], ["O", "8i", 0.2196, 0.25, 0.9894]]}}, "values": {"formation_energy_eV_per_atom": -0.625, "energy_above_hull_meV_per_atom": 77, "cohesive_energy_eV_per_atom": 3.99, "band_gap_eV": 0.0, "states_at_fermi_level_per_eV_per_atom": 0.44, "unenhanced_sommerfeld_coefficient_mJ_per_K2_per_mol_of_atoms": 1.04, "density_g_per_cm3": 6.76, "volume_Å3_per_atom": 11.87, "magnetic_order": "ferromagnetic", "kind_of_order_is_decided_in_this_method": true, "net_moment_μB_per_formula_unit": 0.99, "dimensions_of_bonding": 3, "is_polar": false, "nearest_neighbours_Å": {"Cu–O": 1.91, "Rh–O": 1.98, "Ag–O": 2.18}, "neighbours": {"Ag": "4 O (2 at 2.18 and 2 at 2.21 Å) [AgO₄ tetrahedron, angles 91 to 113°]", "Cu": "6 O (4 at 1.91 and 2 at 2.51 Å)", "Rh": "6 O (4 at 1.98 and 2 at 2.02 Å) [RhO₆ octahedron, angles 78 to 102°]", "O1": "2 Cu at 1.91 Å, 1 Rh at 2.02 Å and 1 Ag at 2.21 Å", "O2": "2 Rh at 1.98 Å (102° apart), 1 Ag at 2.18 Å and 1 Cu at 2.51 Å"}, "shortest_distances_of_other_pairs_Å": {"Cu–Cu": 2.8, "Rh–Rh": 3.07, "Cu–Rh": 3.19, "Ag–Ag": 3.23, "Ag–Cu": 3.47, "Ag–Rh": 3.57}, "lowest_mixture_of_other_formulas": [{"formula": "AgCuO2", "space_group": "P6_3/mmc", "share_of_atoms": 0.571, "formation_energy_eV_per_atom": -0.511}, {"formula": "RhO2", "space_group": "P4_2/mnm", "share_of_atoms": 0.429, "formation_energy_eV_per_atom": -0.956, "structure_is_from": "the Materials Project"}], "energy_above_that_mixture_meV_per_atom": 77}, "notes_on_the_results": {"notes": ["Through its 4 O, Ag shares corners with 6 Cu and 6 Rh. Through its 6 O, Cu shares edges with 2 Cu and 4 Rh, and corners with 6 Ag. Through its 6 O, Rh shares edges with 4 Cu and 2 Rh, and corners with 6 Ag.", "The AgCuO₂ in the mixture lies 28 meV per atom below a measured form, which is in space group C2/m (COD 1509290)."]}, "run_times": {"relaxation_and_ground_state": ["The learned potential PET-MAD, first guess at the structure, which DFT may not use (14 atoms): 13 s on 4 vCPUs (AMD EPYC).", "r²SCAN single point, 7 runs (14 atoms): from 18 s (72 k-points, spin-polarised) to 42 s (180 k-points, spin-polarised, light settings) on 4 vCPUs (Intel Xeon), summing to 3.7 min.", "r²SCAN single point, 10 runs (spin-polarised): from 9 s (14 atoms, 180 k-points, light settings) to 1.8 min (28 atoms, 288 k-points) on 16 vCPUs, summing to 6.2 min.", "r²SCAN relaxation, 3 runs (spin-polarised): from 21 s (14 atoms, 240 k-points, 6 steps) to 64 s (28 atoms, 288 k-points, 5 steps) on 16 vCPUs (AMD EPYC), summing to 2.0 min.", "r²SCAN single point, 2 runs (spin-polarised, light settings): 4.5 min (28 atoms, 90 k-points) and 5.0 min (14 atoms, 180 k-points) on 16 vCPUs (Intel Xeon).", "r²SCAN single point with band energies, 3 runs (14 atoms, 576 k-points, spin-polarised): from 21 s (bands at 51 k-points) to 33 s (bands at 65 k-points) on 16 vCPUs, summing to 78 s.", "Together these used 5.3 vCPU-hours."]}}